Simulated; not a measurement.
{"formula": "CsSc(SeO3)2", "space_group": "Pnma", "property": "the gap and the moments in HISS, a hybrid with two range separations", "method": {"name": "a middle-range hybrid, starting from the crystal as relaxed in r²SCAN", "program": "dft", "run_in": "HISS", "in_general": "HISS has exact exchange only at middle range (Lucero et al., 2012). Spin–orbit coupling and zero-point motion are left out. Allowing for those, in our tests it usually beat HSE06 in main-group semiconductors above 1.5 eV (tetrahedral ones mostly within 0.3), copper and silver halides, and wide-gap ionic crystals, though there it stays too narrow. Narrower gaps were too wide, and transition-metal oxides' by up to 3 eV. The DFT code gives the levels and the moments, and our own scripts find the band edges among them.", "caveats": ["The authors of HISS fitted its three parameters partly to the band gaps of a small set of solids, and this crystal may have been among them."]}, "notes": ["The DFT code calculated the crystal as relaxed in r²SCAN, with no atom moved, in HISS, which has exact exchange only at middle range, on PBE: at most 36%, where two electrons are 0.8 Å apart, and none where they meet or are far apart."], "structure": {"cell": {"a": 17.629, "b": 5.629, "c": 7.015}, "sites": [["Cs", "4c", 0.1064, 0.25, 0.1299], ["Sc", "4c", 0.3705, 0.25, 0.1465], ["Se", "4c", 0.0314, 0.25, 0.6091], ["Se", "4c", 0.2505, 0.25, 0.5844], ["O", "4c", 0.315, 0.25, 0.405], ["O", "4c", 0.4348, 0.25, 0.8848], ["O", "8d", 0.0524, 0.0139, 0.7518], ["O", "8d", 0.1953, 0.0164, 0.5209]], "relaxed_in": "r²SCAN", "starting_structure": "a measured one from the Crystallography Open Database"}, "values": {"band_gap_by_HISS_in_eV": 6.61, "excess_of_the_least_direct_gap_over_the_band_gap_by_HISS_in_eV": 0.04}, "notes_on_the_results": {"notes": ["Band gap (HISS): 6.61 eV, indirect, from a point near k = (0, 0.25, 0.27) to the zone-boundary point k = (0, 0.5, 0.5). The least direct gap is 6.64 eV, at the zone-boundary point k = (0, 0.5, 0.5). r²SCAN's own gap is 4.76 eV, and its least direct gap is 4.79 eV. Here k is in the reciprocal axes of the conventional cell."]}, "run_times": {"this_calculation": ["HISS single point with band energies (40 atoms, 12 k-points, bands at 9 k-points): 9.3 min on 32 vCPUs (Intel Xeon)."]}}